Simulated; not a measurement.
{"formula": "Li4CaBi2", "space_group": "R-3m", "property": "band gap", "method": {"name": "HSE06, without phonons or spin–orbit coupling, but for the values that name the coupling", "program": "dft", "known_error": "In our tests on 56 compounds of Tl, Pb or Bi, HSE06 without spin–orbit coupling missed the measured gap by 0.5 eV on average, and was usually too wide."}, "notes": ["The change that spin–orbit coupling makes to the gap is from HSE06 made self-consistent with it.", "The gap with the coupling is the one to compare with measurement.", "In our tests on 16 gaps under 4 eV, HSE06 with the coupling was 0.2 eV narrower than measured on average, and it can be 1 eV narrower in an ionic crystal.", "Coordinates of k are in the reciprocal axes of the conventional cell."], "structure": {"cell": {"a": 4.763, "c": 24.786}, "sites": [["Li", "6c", 0, 0, 0.1358], ["Li", "6c", 0, 0, 0.4213], ["Ca", "3a", 0, 0, 0], ["Bi", "6c", 0, 0, 0.2528]], "relaxed_in": "r²SCAN", "starting_structure": "a calculated one from the Alexandria database"}, "values": {"band_gap_eV": 1.01, "gap_type": "indirect", "valence_top_at": "Γ", "conduction_bottom_at": "zone-boundary point k = (0, 0.5, 1)", "least_direct_gap_eV": 1.43, "least_direct_gap_at": "Γ", "band_gap_with_spin_orbit_eV": 0.36, "least_direct_gap_with_spin_orbit_eV": 0.81}, "ground_state": {"method": "r²SCAN", "program": "dft", "energy_above_hull_meV_per_atom": 9, "band_gap_eV": 0.95, "band_gap_with_spin_orbit_eV": 0.36, "magnetic_order": "none"}, "run_times": {"this_property": ["HSE06 single point with band energies, 2 runs (7 atoms, bands at 1 k-point): 4 s (25 k-points) and 11 s (108 k-points) on 16 vCPUs.", "HSE06+SOC single point with band energies (7 atoms, 25 k-points, bands at 1 k-point): 31 s on 16 vCPUs (Intel Xeon).", "Together these used 12 vCPU-minutes."]}}